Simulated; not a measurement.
{"material": "amorphous SiO₂/largely crystalline HfO₂ with an oxide layer of Pb", "family": "dipole layers between amorphous silica and largely crystalline hafnia", "design": {"dopant": "Pb", "codopant": null, "share": 50}, "added_cations_1e14_per_cm2": {"Pb": 7.26}, "method": "Learned potentials made this structure. NEP89 quenched the two films, and PET-MAD relaxed them, and then, with every mass set to 25 u, melted the middle of the stack at 5000 K, held it at 3200 K for 4.5 ps, cooled it to 1400 K in 9 ps and then to 100 K, and relaxed it. r²SCAN at 500 eV (PAW, Γ point, dipole correction) then relaxed it for up to 12 steps, towards 0.12 eV/Å. Atoms tagged 0 stayed where the potentials put them, and those tagged 2 moved as one body. The undoped stacks' and crystalline oxides' values were calculated beforehand in the DFT code, with the same PAW files. A threshold shift is the vacuum step of a blank, which is the same stack with a layer of HfO₂, less this stack's.", "check_against_measurements": "This method missed its check: for six elements, differences between mean shifts were 0.32 V off, where 0.25 was allowed and predicting no change gives 0.44. That supports a large change's direction, and not its size. The other quantities are unchecked. No measured shift was compared for Pb.", "limits": "There is no silicon channel, gate metal or fixed charge, and the layer was put at the interface by hand. The potentials have no explicit long-range electrostatics. PET-MAD's energies favour large dipoles more than r²SCAN's do, so it probably exaggerates differences between layers. The slab's free faces can set its gap. The melt's height is fixed by an assumed volume for each oxide, which the added thickness mostly repeats.", "note": "This is one small glass. Its step scatters from glass to glass by 0.6 to 1.2 V, depending on the layer, so only the mean of many is a prediction. A state's shares are as the DFT code divides it among the atoms, and another division would give other shares.", "zero_of_the_shifts": "The blank only adds HfO₂ to HfO₂, which should shift nothing, yet its vacuum step lies 0.26 ± 0.05 V from that of the stack with no layer, for an unknown cause. So the zero of these shifts is unsure by about that much, and those from the blank were mostly more negative than the measured ones.", "threshold_shift_of_all_cells_V": {"mean": -0.876, "standard_error": 0.071, "cells": 128, "mean_from_the_stack_with_no_layer": -0.611}, "r2SCAN": {"vacuum_step_hafnia_less_silica_eV": -1.026, "slab_gap_eV": 3.321, "highest_filled_state_shares": {"O": 0.68, "Si": 0.02, "Hf": 0.02, "Pb": 0.28}, "lowest_empty_state_shares": {"O": 0.42, "Si": 0.01, "Hf": 0.04, "Pb": 0.53}, "threshold_shift_V": -0.803, "largest_force_left_eV_per_angstrom": 0.053, "dopants": {"Pb": {"effective_coordination_number": 3.52, "oxygen_bond_angstrom": 2.333, "share_of_its_oxygens_on_Si": 0.47, "share_of_its_oxygens_on_Hf": 0.53}}, "Si_O_Si_bridges": 43, "oxygens_on_one_Si": 10, "O_O_bonds": 0}, "structure_from_the_learned_potentials": {"cell_angstrom": [10.5, 10.5, 30.0], "elements": "O O Si O O Si O O O O Si Si O Si O O Si Si Si O Si O O O Si Si O O O O Si Si O O O O Si O O O O O Si O Si Si O Si O O O O Si O O O O O O O O Si O Si Si Si O O Si O O O O O Hf O O O O O O Hf Hf Hf Hf O Hf Hf O O O O O O O Hf O Hf O O O O O O Hf O Hf Hf O O Hf O Hf O O O O O Hf Hf Hf O O Hf O O O Hf O O O Hf Hf O O Hf O O O O Hf Hf O O Pb Pb Pb O O O O O O Pb Pb Pb O Pb O Pb", "tags": "1001110011011110011100101001010001101000000101000011000101100111111101012112212121111221111122222121122112221122212211111111222211122122121122221111111111111111", "positions_angstrom": [[0.032, 5.694, 10.568], [4.109, 6.675, 7.565], [1.584, 4.051, 8.088], [10.167, 9.84, 12.609], [7.801, 5.785, 10.454], [1.261, 4.688, 10.989], [2.352, 7.379, 5.812], [8.678, 5.124, 7.705], [3.8, 1.928, 10.332], [8.93, 3.3, 9.833], [1.629, 8.667, 6.532], [9.116, 5.881, 11.348], [1.177, 7.715, 12.91], [1.621, 9.447, 9.465], [7.598, 10.26, 12.745], [1.655, 8.47, 8.159], [7.398, 9.168, 8.621], [6.511, 7.473, 17.078], [9.043, 0.443, 13.027], [4.855, 2.353, 12.771], [3.836, 0.393, 6.39], [2.869, 3.189, 7.62], [3.725, 7.298, 13.09], [0.127, 3.354, 7.924], [2.299, 6.557, 13.283], [7.943, 5.652, 6.341], [7.91, 9.407, 5.521], [0.631, 8.742, 10.508], [6.96, 10.434, 7.701], [3.163, 9.73, 10.078], [5.672, 6.67, 7.985], [6.789, 10.482, 6.08], [5.194, 10.15, 5.84], [1.542, 0.58, 9.119], [7.78, 7.086, 16.199], [5.534, 3.272, 6.746], [0.047, 8.404, 11.998], [0.074, 8.82, 6.044], [6.182, 8.06, 8.68], [6.534, 6.389, 6.654], [7.602, 4.289, 5.469], [2.514, 9.981, 6.138], [3.943, 3.288, 6.391], [5.722, 8.776, 11.712], [9.007, 8.393, 6.247], [6.724, 9.963, 11.389], [3.984, 0.674, 7.995], [2.973, 6.073, 6.559], [8.116, 2.613, 7.372], [3.692, 1.853, 5.636], [0.597, 3.279, 11.471], [2.026, 4.385, 9.62], [9.042, 3.619, 8.22], [3.614, 4.779, 5.737], [7.008, 1.477, 5.436], [5.506, 5.82, 11.613], [8.846, 6.849, 5.694], [2.165, 5.393, 12.11], [8.963, 4.487, 12.248], [8.65, 8.45, 7.845], [5.913, 5.393, 8.953], [3.198, 0.776, 9.4], [9.06, 1.771, 12.066], [9.478, 3.152, 11.38], [5.19, 2.183, 11.229], [6.328, 5.048, 10.483], [9.259, 7.37, 12.003], [6.095, 3.445, 10.648], [7.038, 2.917, 6.206], [7.743, 9.577, 10.133], [1.665, 5.462, 7.31], [6.057, 0.849, 10.891], [0.481, 6.012, 24.558], [9.164, 4.402, 18.817], [2.764, 4.37, 20.444], [8.121, 7.753, 22.549], [5.401, 0.758, 22.744], [0.122, 5.992, 17.159], [8.166, 2.501, 24.503], [4.079, 9.552, 20.871], [0.476, 2.512, 24.563], [5.347, 2.547, 18.668], [2.729, 7.807, 20.384], [0.095, 6.031, 19.216], [5.321, 9.596, 18.966], [0.474, 9.515, 24.564], [6.873, 4.253, 24.131], [7.978, 7.716, 20.449], [9.267, 9.532, 20.912], [4.016, 4.321, 18.876], [6.567, 0.819, 18.638], [1.2, 1.086, 19.274], [8.121, 4.25, 22.546], [8.165, 9.498, 24.509], [5.4, 4.258, 22.741], [1.623, 7.763, 24.135], [0.151, 0.76, 22.747], [2.802, 0.66, 20.43], [2.871, 7.769, 22.548], [1.413, 7.81, 18.737], [5.316, 6.34, 17.068], [8.121, 0.75, 22.551], [5.4, 7.761, 22.743], [9.263, 2.519, 20.797], [5.343, 5.946, 19.204], [0.148, 7.762, 22.748], [4.285, 2.508, 23.03], [6.872, 7.753, 24.134], [5.229, 2.685, 16.751], [9.141, 0.657, 18.92], [1.621, 0.763, 24.138], [8.17, 5.997, 24.504], [9.536, 2.507, 23.032], [6.747, 5.983, 20.726], [5.724, 2.506, 24.558], [2.917, 9.514, 24.508], [4.056, 6.003, 20.879], [6.676, 2.496, 20.536], [7.826, 4.234, 20.405], [0.07, 9.542, 19.197], [10.305, 2.523, 18.924], [3.659, 2.514, 20.834], [2.07, 6.013, 14.758], [7.8, 0.778, 20.419], [2.872, 4.261, 22.545], [2.922, 6.013, 24.499], [2.919, 2.516, 24.506], [9.538, 6.007, 23.032], [6.537, 4.288, 18.768], [9.432, 7.793, 19.065], [4.22, 7.809, 19.013], [9.534, 9.51, 23.035], [6.87, 0.753, 24.135], [6.756, 9.45, 20.401], [5.728, 6.006, 24.555], [4.289, 6.01, 23.026], [9.292, 5.977, 20.888], [0.15, 4.258, 22.747], [1.554, 9.481, 20.617], [4.045, 0.692, 18.828], [1.626, 4.26, 24.133], [4.284, 9.51, 23.034], [5.723, 9.506, 24.561], [2.871, 0.767, 22.552], [4.139, 7.536, 10.836], [3.824, 4.69, 16.1], [5.914, 6.795, 13.642], [10.065, 2.357, 16.974], [10.491, 9.802, 17.103], [6.849, 7.384, 18.712], [1.578, 6.101, 20.61], [5.99, 9.03, 17.055], [5.367, 4.782, 14.54], [8.775, 4.994, 16.469], [0.758, 0.997, 15.747], [8.166, 0.207, 16.762], [9.303, 0.831, 14.562], [1.272, 7.692, 16.354], [1.171, 3.977, 19.308], [6.212, 2.794, 14.45]]}, "structure_after_r2SCAN": {"cell_angstrom": [10.5, 10.5, 30.0], "elements": "O O Si O O Si O O O O Si Si O Si O O Si Si Si O Si O O O Si Si O O O O Si Si O O O O Si O O O O O Si O Si Si O Si O O O O Si O O O O O O O O Si O Si Si Si O O Si O O O O O Hf O O O O O O Hf Hf Hf Hf O Hf Hf O O O O O O O Hf O Hf O O O O O O Hf O Hf Hf O O Hf O Hf O O O O O Hf Hf Hf O O Hf O O O Hf O O O Hf Hf O O Hf O O O O Hf Hf O O Pb Pb Pb O O O O O O Pb Pb Pb O Pb O Pb", "tags": "1001110011011110011100101001010001101000000101000011000101100111111101012112212121111221111122222121122112221122212211111111222211122122121122221111111111111111", "positions_angstrom": [[-0.089, 5.671, 10.516], [4.109, 6.675, 7.565], [1.584, 4.051, 8.088], [10.009, 9.869, 12.582], [7.646, 5.778, 10.601], [1.169, 4.705, 10.965], [2.352, 7.379, 5.812], [8.678, 5.124, 7.705], [3.681, 1.964, 10.283], [8.87, 3.327, 9.823], [1.629, 8.667, 6.532], [9.035, 5.873, 11.366], [1.142, 7.854, 12.771], [1.538, 9.488, 9.427], [7.435, 10.28, 12.715], [1.655, 8.47, 8.159], [7.398, 9.168, 8.621], [5.821, 7.611, 16.966], [8.876, 0.463, 12.98], [4.687, 2.321, 12.725], [3.836, 0.393, 6.39], [2.869, 3.189, 7.62], [3.627, 7.288, 13.077], [0.127, 3.354, 7.924], [2.154, 6.652, 13.251], [7.943, 5.652, 6.341], [7.91, 9.407, 5.521], [0.465, 8.836, 10.421], [6.96, 10.434, 7.701], [3.051, 9.768, 10.094], [5.672, 6.67, 7.985], [6.789, 10.482, 6.08], [5.194, 10.15, 5.84], [1.487, 0.598, 9.009], [7.09, 7.222, 16.083], [5.534, 3.272, 6.746], [-0.066, 8.471, 11.924], [0.074, 8.82, 6.044], [6.182, 8.06, 8.68], [6.534, 6.389, 6.654], [7.602, 4.289, 5.469], [2.514, 9.981, 6.138], [3.943, 3.288, 6.391], [5.657, 8.695, 11.64], [9.007, 8.393, 6.247], [6.605, 9.933, 11.35], [3.984, 0.674, 7.995], [2.973, 6.073, 6.559], [8.116, 2.613, 7.372], [3.692, 1.853, 5.636], [0.536, 3.271, 11.418], [1.99, 4.424, 9.623], [9.042, 3.619, 8.22], [3.614, 4.779, 5.737], [7.008, 1.477, 5.436], [5.24, 5.702, 11.544], [8.846, 6.849, 5.694], [1.994, 5.434, 12.133], [8.944, 4.479, 12.269], [8.65, 8.45, 7.845], [5.913, 5.393, 8.953], [3.126, 0.784, 9.361], [8.947, 1.775, 12.011], [9.415, 3.155, 11.365], [5.066, 2.154, 11.195], [6.201, 4.995, 10.491], [9.207, 7.371, 11.993], [6.026, 3.383, 10.631], [7.038, 2.917, 6.206], [7.698, 9.597, 10.138], [1.665, 5.462, 7.31], [5.867, 0.779, 10.847], [-0.239, 6.131, 24.44], [8.472, 4.508, 18.718], [2.084, 4.481, 20.316], [7.401, 7.873, 22.432], [4.68, 0.877, 22.627], [-0.592, 6.042, 17.036], [7.445, 2.621, 24.386], [3.386, 9.679, 20.747], [-0.245, 2.632, 24.446], [4.699, 2.641, 18.579], [2.05, 7.917, 20.247], [-0.587, 6.134, 19.1], [4.645, 9.726, 18.83], [-0.246, 9.634, 24.447], [6.153, 4.372, 24.013], [7.286, 7.83, 20.326], [8.568, 9.642, 20.803], [3.334, 4.423, 18.74], [5.894, 0.917, 18.57], [0.523, 1.235, 19.179], [7.401, 4.37, 22.428], [7.445, 9.618, 24.392], [4.68, 4.377, 22.623], [0.903, 7.883, 24.018], [-0.57, 0.879, 22.63], [2.125, 0.784, 20.31], [2.151, 7.888, 22.431], [0.744, 7.904, 18.581], [4.645, 6.452, 16.952], [7.401, 0.869, 22.434], [4.68, 7.88, 22.625], [8.563, 2.642, 20.696], [4.654, 6.06, 19.079], [-0.572, 7.882, 22.631], [3.565, 2.628, 22.913], [6.151, 7.873, 24.016], [4.723, 2.714, 16.661], [8.468, 0.762, 18.842], [0.901, 0.882, 24.021], [7.45, 6.117, 24.387], [8.816, 2.626, 22.915], [6.041, 6.107, 20.615], [5.004, 2.625, 24.44], [2.196, 9.634, 24.391], [3.36, 6.111, 20.754], [5.982, 2.619, 20.423], [7.122, 4.362, 20.301], [-0.609, 9.646, 19.104], [9.604, 2.64, 18.857], [2.98, 2.632, 20.729], [1.81, 6.201, 14.735], [7.098, 0.87, 20.311], [2.152, 4.38, 22.427], [2.201, 6.132, 24.382], [2.199, 2.635, 24.389], [8.818, 6.126, 22.914], [5.867, 4.412, 18.648], [8.757, 7.909, 18.947], [3.553, 7.92, 18.909], [8.814, 9.629, 22.918], [6.15, 0.872, 24.018], [6.063, 9.538, 20.286], [5.008, 6.126, 24.437], [3.568, 6.129, 22.909], [8.598, 6.09, 20.765], [-0.57, 4.377, 22.629], [0.876, 9.592, 20.484], [3.355, 0.822, 18.699], [0.906, 4.38, 24.016], [3.564, 9.629, 22.916], [5.003, 9.625, 24.444], [2.151, 0.886, 22.434], [4.01, 7.518, 10.809], [3.357, 4.737, 15.93], [5.79, 6.689, 13.561], [9.323, 2.407, 16.9], [9.893, 9.962, 17.037], [6.184, 7.483, 18.585], [0.892, 6.219, 20.481], [5.26, 9.141, 16.942], [5.069, 4.775, 14.522], [7.997, 5.07, 16.436], [0.363, 1.17, 15.869], [7.719, 0.433, 16.59], [9.084, 0.863, 14.514], [0.503, 7.761, 16.204], [0.477, 4.091, 19.207], [5.856, 2.761, 14.526]]}, "run_times": ["melt and quench of 2 cells with the learned potential PET-MAD, 64 runs (160 atoms): 1,930 to 5,071 s each on 4 vCPUs (AMD EPYC, Intel Xeon).", "r²SCAN relaxation, 128 runs (160 atoms): 90 to 915 s each on 16 vCPUs (AMD EPYC, Intel Xeon).", "HSE06 single point, 4 runs (160 atoms): 415 to 471 s each on 16 vCPUs (AMD EPYC)."]}